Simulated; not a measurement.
{"series": "MoI4*, on the clean faces of conductors", "what_changes": "the face", "about": "These values are gathered from the members' own records, and the series may have further members that aren't given here. A pair of members is compared in the methods that have both. The methods disagree on it if two put it in opposite orders, each by more than any stated margin, and it's otherwise too close to tell if one is within that margin. Signs are counted likewise. A percentage is null where the mean size is within the margin. Agreement between methods doesn't show that they're right.", "quantities": [{"quantity": "the energy of MoI4(g) → MoI4*, in eV", "methods_and_checks": ["Plane-wave PAW DFT. rev-vdW-DF2 made the structures and vibrations, from starts that learned potentials proposed, and r²SCAN+rVV10, optB88-vdW and RPBE are single points on those structures. optB88-vdW is close kin to rev-vdW-DF2, so their agreement shows little, and RPBE has no dispersion, so it binds large fragments too weakly. A star marks what is adsorbed. Each fragment is alone in its cell on a clean face, where a film that grows is crowded and rough. Energies are electronic, with no zero-point energy unless they say so. Against 9 binding energies of H, O and small molecules on Ru, Rh and Ir, derived from measurements, the mean absolute error was 0.33 eV (29% of the mean size) in rev-vdW-DF2, 0.49 (43%) in r²SCAN+rVV10, 0.33 (29%) in optB88-vdW and 0.29 (25%) in RPBE. In rev-vdW-DF2, all of them were too strong. RPBE's error is mostly that of NH₃ and two alkanes, which it binds too weakly or not at all. In rev-vdW-DF2, 7 differences between them of over 0.2 eV (0.61 on average) were 25% off, and 100% had the right sign. So rev-vdW-DF2 missed our pass mark (0.2 eV and 25%, with differences under 50% off and 85% right in sign). Trends between faces are barely tested. No measured case had a halogen, a precursor or a large ligand, or was on Mo or a compound. In all 26 whole reactions that were checked against tabulated enthalpies (of metal halides, carbonyls and RuO₄), all four methods put the way from the gaseous precursor to the film too far uphill, by a mean 1.6 to 1.9 eV a molecule (47% to 57% of the mean size). Their spread doesn't show this error, and how it's shared among the steps is unknown."], "members": [{"member": "Mo(321)", "note": "In DFT 3 of its 5 starts didn't stay whole, and the lowest of those became MoI3* + I*, so this minimum may be a high and short-lived one, whose energy is no guide to how strongly the face binds it.", "rev-vdW-DF2": -7.01, "r²SCAN+rVV10": -7.28, "optB88-vdW": -6.78, "RPBE": -4.61}, {"member": "Mo₃Si(110)", "rev-vdW-DF2": -4.06, "r²SCAN+rVV10": -3.8, "optB88-vdW": -3.94, "RPBE": -2.04}, {"member": "Mo₅Si₃(110)", "note": "In DFT 2 of its 5 starts didn't stay whole, and the lowest of those became MoI3* + I*, so this minimum may be a high and short-lived one, whose energy is no guide to how strongly the face binds it.", "rev-vdW-DF2": -3.69, "r²SCAN+rVV10": -3.5, "optB88-vdW": -3.6, "RPBE": -1.73}, {"member": "hexagonal MoSi₂(10-11)", "note": "It moves an atom of the slab by 1.04 Å, so it doesn't simply lie on the face as that was cut. In DFT 1 of its 5 starts didn't stay whole, and the lowest of those became MoI3* + I*, so this minimum may be a high and short-lived one, whose energy is no guide to how strongly the face binds it.", "rev-vdW-DF2": -3.66, "r²SCAN+rVV10": -3.66, "optB88-vdW": -3.42, "RPBE": -1.53}, {"member": "tetragonal MoSi₂(110)", "rev-vdW-DF2": -6.08, "r²SCAN+rVV10": -6.12, "optB88-vdW": -5.9, "RPBE": -3.82}, {"member": "tetragonal MoSi₂(112)", "note": "In DFT 2 of its 5 starts didn't stay whole, and the lowest of those became MoI2* + 2 I*, so this minimum may be a high and short-lived one, whose energy is no guide to how strongly the face binds it.", "rev-vdW-DF2": -3.43, "r²SCAN+rVV10": -3.49, "optB88-vdW": -3.39, "RPBE": -1.66}], "agreement": {"margin": 0.05, "all methods but RPBE": {"on_each_member's_sign": {"agree": 6, "disagree": 0}, "on_each_pair's_order": {"agree": 12, "disagree": 1, "too_close_to_tell": 2}}, "all methods": {"on_each_member's_sign": {"agree": 6, "disagree": 0}, "on_each_pair's_order": {"agree": 12, "disagree": 2, "too_close_to_tell": 1}}, "r²SCAN+rVV10 against rev-vdW-DF2": {"on_each_member's_sign": {"agree": 6, "disagree": 0}, "on_each_pair's_order": {"agree": 13, "disagree": 0, "too_close_to_tell": 2}, "mean_difference": 0.0133, "mean_absolute_difference_as_percent_of_the_mean_size": 2.9, "mean_absolute_difference_in_changes_between_members_as_percent_of_their_mean_size": 13.5}, "optB88-vdW against rev-vdW-DF2": {"on_each_member's_sign": {"agree": 6, "disagree": 0}, "on_each_pair's_order": {"agree": 13, "disagree": 0, "too_close_to_tell": 2}, "mean_difference": 0.15, "mean_absolute_difference_as_percent_of_the_mean_size": 3.2, "mean_absolute_difference_in_changes_between_members_as_percent_of_their_mean_size": 5.8}, "RPBE against rev-vdW-DF2": {"on_each_member's_sign": {"agree": 6, "disagree": 0}, "on_each_pair's_order": {"agree": 13, "disagree": 1, "too_close_to_tell": 1}, "mean_difference": 2.09, "mean_absolute_difference_as_percent_of_the_mean_size": 44.9, "mean_absolute_difference_in_changes_between_members_as_percent_of_their_mean_size": 16.3}}}]}